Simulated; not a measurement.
{"what": "the Hf 4f, Zr 3d and O 1s XPS lines at a defect", "defect": "a vacancy of O", "place": "3.9 Å from the electrode's outer plane at interface 1, in the orthorhombic Hf₀.₅Zr₀.₅O₂", "stack": "orthorhombic Hf₀.₅Zr₀.₅O₂ between TiN(111) electrodes with 5.6 more O per nm²", "series": ["XPS lines: A vacancy of O (3-fold in the interior), in a stack of orthorhombic Hf₀.₅Zr₀.₅O₂ between TiN(111) electrodes with 5.6 more O per nm², by its depth"], "model": "The clean cell has 374 atoms and an area of 160 Å², with sides of 15.2 and 10.5 Å. It repeats the electrode and the oxide with no vacuum, so it's a shorted capacitor with two interfaces, whose outer planes of metal are 18.1 Å apart. The electrode is 7 atomic planes of rock-salt TiN(111), ending in Ti. It's strained by +1.6% and +1.3% in the plane, to fit the oxide, which has r²SCAN's lattice. The oxide has 9 O atoms beyond its formula for each interface. Its interior is polarised across the layers, from interface 2 towards interface 1, and its planes of Hf and Zr alternate. From interface 1 to 2, its planes of 12 cations have 20, 24, 25, 24, 24, 24 and 21 O atoms before, between and after them. The oxide's first layer at interface 1 is polarised the other way, which makes a head-to-head wall about 5 Å in, with an extra O atom. The learned potential PET-MAD annealed its faces from 2200 K, with springs that kept the electrode whole and the layers from mixing. r²SCAN took the lowest of 3 such stacks, tried 14 local disturbances on it (none of the last round lowered it by over 0.06 eV), and relaxed its atoms and period. It is one model, and a real interface has many structures. The Zr atoms at the head-to-head wall can trap electrons, which then count in the charge state of a defect beside them.", "method": "XPS binding energies by ΔSCF in VASP 6.6.1, with plane waves to 420 eV and PAW potentials, in the meta-GGA r²SCAN, the meta-GGA LAK and the GGA PBEsol, each self-consistent. A binding energy is the total energy with one core electron taken from one atom, less the ground state's, with the atoms held. The valence electrons relax about the hole. The hole is spherical and has no spin, and the other core electrons are frozen, so there are no multiplets, spin–orbit splittings, satellites or widths. The structures were relaxed beforehand in our DFT code's r²SCAN. The runs have the one k-point (¼, ¼, 0), 0.2 eV of Gaussian smearing and no spin. The electron goes to the Fermi level, so the cell stays neutral. The hole's periodic images are removed by this study's own model of a Gaussian charge between grounded plates, with the oxide's calculated optical permittivity. The metal's electrons screen the hole, partly on its own atom, whose gain is counted in the bands within about 1 eV of the Fermi level. Holes are made only in the metal and within about 5.5 Å of it, since in so small a cell a further one and its images can pull the oxide's conduction band down to the Fermi level. The defect has the lowest form that a search found near its site, from starts that were built by rule or proposed by learned potentials. It's named as it was built, and its bonds show what it became. Only a few of the added and near atoms have a hole. Most near ones were picked for a bond to an added atom or for the largest change of their potential in our DFT code, so they aren't typical. The Fermi level sets its charge. Its own images are removed by that model too, with the static permittivity and a charge that is fitted to the far atoms' levels. The PAW files are Hf_sv_GW, N, O, Ti_sv and Zr_sv. Where mixing didn't settle, a run went on by direct minimisation, and any error from FEXCP is that first try's.", "known_errors": "Against measurements, this study's HSE06 values (r²SCAN's at metals) were off on average by 0.32 eV (28.4%) in 55 shifts of atoms at interfaces or defects (with the right sign in 50 of the 51 of 0.3 eV or more), 0.33 eV (12.1%) in 16 shifts between layers (with the right sign in 16 of the 16 of 0.3 eV or more) and 0.42 eV (42% of a typical shift of 1 eV) in 38 lines counted from another element's or from a metal's Fermi level. Our marks are 25% with nine right signs in ten for each of the first two groups, and 0.5 eV for the third. By those, the first misses. Without GeO₂'s values, whose miss led us to change Ge's PAW file, the first group was 0.29 eV (26.6%) off, and the first misses. 49 more measured values have no calculated one. A measured peak's assignment to a bonding is itself often inferred, and some were measured on another shell, as Ga's and Ge's 3d. Of the shifts in the first two groups, O's 12 were 0.50 eV (32.1%) off. As a test of the frozen core, HSE06's shifts between gas molecules were set against all-electron ΔSCF in PySCF: Hf 4f was, on average over 3 shifts, 0.29 eV (21%) too large; Zr 3d was, in one shift, 0.09 eV (4%) too large; O 1s was, on average over 15 shifts, 0.02 eV (1%) off. The oxide's binding energies include this model's interface dipole, and are probably too high: against 18 measurements, such stacks' barriers for electrons in our DFT code's HSE06 were 0.8 eV off on average (25%) with oxidised interfaces and 1.3 eV (42%) with stoichiometric ones, mostly too low. In r²SCAN, in two stacks on Ru, a 4 × 4 mesh of k-points lowered the metal's line by 0.12 to 0.13 eV, which can be most of a metal atom's shift, and six of the oxide's by up to 0.06 eV (6% of a shift of 1 eV). In four stacks, twice the area moved eight of the oxide's lines by −0.07 to +0.12 eV. It raised most those whose hole draws part of an electron into the oxide, as happens where the barrier is low. ", "notes": ["The oxide's first layer at interface 1 is polarised the other way, which makes a head-to-head wall about 5 Å in, with an extra O atom. The Zr atoms at the head-to-head wall can trap electrons, which then count in the charge state of a defect beside them.", "No value is given where the hole and its periodic images pull an empty level of the oxide down to the Fermi level, and so draw electrons from the metal, which sudden photoemission need not do. That is so in r²SCAN, LAK and PBEsol for Hf299 in the clean stack, Hf303 in the clean stack, Hf308 in the clean stack, Zr199 in the clean stack, Zr193 in the clean stack, Zr194 in the clean stack, O186 in the clean stack, O174 in the clean stack, Zr198 in the clean stack, O175 in the clean stack, O185 in the clean stack, Zr198 with the defect, O175 with the defect and O185 with the defect.", "A hole within 3.5 Å of the metal can take much of an electron from it. Its value is then that of this well-screened state, which lies up to about 1 eV under the poorly screened one, may hold only part of the line's intensity, and doesn't count in a mean line. That is so in r²SCAN, LAK and PBEsol for Hf162 in the clean stack and Hf162 with the defect."], "conventions": "A shift is positive where the binding energy is higher, and counts from a layer's mean line in the clean stack: Hf 4f, Zr 3d and O 1s from that of the orthorhombic Hf₀.₅Zr₀.₅O₂. A mean line is that of the layer's regular inner atoms, with their mean initial state and the mean screening of up to three of them. In the oxide they are those 3 to 5.5 Å from the metal, which screens them more than it would a thick film, and so unevenly that this zero is uncertain by a few tenths of an eV. A shift's initial-state part is that of the core's Kohn–Sham level in the ground state, and its final-state part is the rest, which comes from how the hole is screened. Each binding energy is calculated as a difference from the same line in a gas, and put on an absolute scale by the measured O 1s at 539.9 eV in H₂O (as given in Huang, J. Chem. Theory Comput., 20, 7990, 2024). A shift uses no measured value. Bader charges are our DFT code's, in r²SCAN, without the hole. Atoms keep their numbers in the clean stack. A depth counts from the plane that divides two layers, which an interface's own atoms can lie on either side of. Added atoms follow the last. A change is an atom's binding energy with the defect, less its own in the clean stack. Places in Å count from the defect's centre, with z across the layers.", "mean_lines_of_the_clean_stack": [{"line": "Hf 4f", "layer": "orthorhombic Hf₀.₅Zr₀.₅O₂", "inner_atoms": 12, "of_which_a_hole_counts_in_the_mean": 0, "shift_eV": "the zero", "standard_deviation_of_their_initial_state_shifts_in_PBEsol_eV": 0.11}, {"line": "Zr 3d", "layer": "orthorhombic Hf₀.₅Zr₀.₅O₂", "inner_atoms": 12, "of_which_a_hole_counts_in_the_mean": 0, "shift_eV": "the zero", "standard_deviation_of_their_initial_state_shifts_in_PBEsol_eV": 0.15}, {"line": "O 1s", "layer": "orthorhombic Hf₀.₅Zr₀.₅O₂", "inner_atoms": 49, "of_which_a_hole_counts_in_the_mean": 1, "shift_eV": "the zero", "O 1s binding energy from the Fermi level, eV": {"r²SCAN": 531.78, "LAK": 531.75, "PBEsol": 531.77}, "standard_deviation_of_their_initial_state_shifts_in_PBEsol_eV": 0.37, "part of the line that is screening by the other layers, in the continuum model, eV": -0.31}], "the_same_atoms_in_the_clean_stack": [{"atom": "Hf162", "place": "2.8 Å into the orthorhombic Hf₀.₅Zr₀.₅O₂ from the electrode's outer plane at interface 1", "bonds_angstrom": {"O176": 1.996, "O172": 2.09, "O150": 2.104, "O151": 2.146, "O185": 2.191, "O364": 2.225, "O357": 2.349}, "bader_charge": 2.68, "Hf 4f binding energy from the Fermi level, less that of gaseous HfF₄ from the vacuum, eV": {"r²SCAN": -8.18, "LAK": -8.02, "PBEsol": -8.2}, "its_gain_of_electrons_with_the_hole_in_r²SCAN": 0.69}, {"atom": "Zr198", "place": "5.3 Å into the orthorhombic Hf₀.₅Zr₀.₅O₂ from the electrode's outer plane at interface 1", "bonds_angstrom": {"O222": 2.038, "O172": 2.117, "O211": 2.128, "O186": 2.198, "O185": 2.242, "O207": 2.375, "O221": 2.398}, "bader_charge": 2.48}, {"atom": "O175", "place": "3.9 Å into the orthorhombic Hf₀.₅Zr₀.₅O₂ from the electrode's outer plane at interface 1", "bonds_angstrom": {"Hf161": 1.996, "Hf159": 2.092, "Zr193": 2.135}, "bond_angles_degrees": [112, 116, 124], "bader_charge": -1.34}, {"atom": "O185", "place": "4.2 Å into the orthorhombic Hf₀.₅Zr₀.₅O₂ from the electrode's outer plane at interface 1", "bonds_angstrom": {"Zr199": 2.13, "Hf163": 2.162, "Hf162": 2.191, "Zr198": 2.242}, "bader_charge": -1.38}], "with_the_defect": [{"place": "3.9 Å into the orthorhombic Hf₀.₅Zr₀.₅O₂ from the electrode's outer plane at interface 1", "new_bonds_angstrom": {"O175–Zr198": 2.48}, "atoms_with_a_hole": [{"atom": "Hf162", "which": "2.1 Å from the defect's centre", "place": "2.8 Å into the orthorhombic Hf₀.₅Zr₀.₅O₂ from the electrode's outer plane at interface 1", "bonds_angstrom": {"O176": 1.997, "O150": 2.101, "O185": 2.131, "O151": 2.195, "O357": 2.241, "O364": 2.279}, "bader_charge": 2.32, "Hf 4f binding energy from the Fermi level, less that of gaseous HfF₄ from the vacuum, eV": {"r²SCAN": -8.79, "LAK": -8.63, "PBEsol": -8.76}, "its_gain_of_electrons_with_the_hole_in_r²SCAN": 0.53, "change_eV": {"r²SCAN": -0.61, "LAK": -0.61, "PBEsol": -0.56}, "parts_of_PBEsol's_change_eV": {"initial_state": -0.33, "final_state": -0.23}}, {"atom": "Zr198", "which": "2.0 Å from the defect's centre", "place": "5.2 Å into the orthorhombic Hf₀.₅Zr₀.₅O₂ from the electrode's outer plane at interface 1", "bonds_angstrom": {"O222": 2.117, "O211": 2.147, "O185": 2.173, "O186": 2.201, "O207": 2.326, "O175": 2.485, "O221": 2.573}, "bader_charge": 2.21}, {"atom": "O175", "which": "2.5 Å from the defect's centre", "place": "4.0 Å into the orthorhombic Hf₀.₅Zr₀.₅O₂ from the electrode's outer plane at interface 1", "bonds_angstrom": {"Hf161": 2.042, "Hf159": 2.089, "Zr193": 2.206, "Zr198": 2.485}, "bader_charge": -1.36}, {"atom": "O185", "which": "2.3 Å from the defect's centre", "place": "4.2 Å into the orthorhombic Hf₀.₅Zr₀.₅O₂ from the electrode's outer plane at interface 1", "bonds_angstrom": {"Hf162": 2.131, "Zr198": 2.173, "Zr199": 2.203, "Hf163": 2.219}, "bader_charge": -1.41}], "near_atoms_angstrom": {"Hf159": [-1.28, -0.98, -1.02], "Zr198": [1.11, -0.94, 1.34], "Hf162": [0.8, 1.55, -1.1], "O185": [2.13, 0.67, 0.32], "O207": [-0.36, 0.49, 2.43], "O175": [-0.38, -2.5, 0.1], "O357": [-0.82, 0.65, -2.36], "O176": [-0.55, 2.57, -0.05], "O181": [-2.57, 0.53, -0.17], "Zr195": [-1.75, 1.74, 1.47], "O186": [2.12, -2.1, -0.23], "O360": [0.36, -1.96, -2.4], "O150": [2.18, 0.67, -2.42], "O211": [-0.2, -2.13, 2.57], "O182": [-2.73, -1.93, 0.32], "Hf163": [3.37, -0.65, -0.97], "O222": [1.94, -0.08, 3.09]}, "PBEsol's initial-state changes of the near atoms' lines, with no hole, eV": {"Hf159 4f": 0.03, "Zr198 3d": -0.21, "Hf162 4f": -0.33, "O185 1s": 0.21, "O207 1s": 0.06, "O175 1s": 0.31, "O357 1s": 0.18, "O176 1s": 0.03, "O181 1s": 0.11, "Zr195 3d": -0.18, "O186 1s": -0.01, "O360 1s": 0.04, "O150 1s": 0.04, "O211 1s": -0.09, "O182 1s": -0.02, "Hf163 4f": -0.02, "O222 1s": -0.21}}], "median minutes for one hole on 32 CPUs, with each functional starting from the last one's orbitals": {"PBEsol": 29.4, "r²SCAN": 27.3, "LAK": 26.2}, "run_times": ["single points of the ground state in VASP, in PBEsol, then r²SCAN, then LAK, 2 runs (373 to 374 atoms): 4,543 to 4,607 s each on 32 vCPUs (AMD EPYC).", "single points with a core hole in VASP, in PBEsol, then r²SCAN, then LAK, 17 runs (373 to 374 atoms): 2,491 to 10,112 s each on 32 vCPUs (AMD EPYC, Intel Xeon)."]}